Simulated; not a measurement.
{"series": "Ions by the loss of Cp from RuCp(CO)X, in the gas", "what_changes": "the ligand X", "about": "These values are gathered from the members' own records, and the series may have further members that aren't given here. A pair of members is compared in the methods that have both. The methods disagree on it if two put it in opposite orders, each by more than any stated margin, and it's otherwise too close to tell if one is within that margin. Signs are counted likewise. A percentage is null where the mean size is within the margin. Agreement between methods doesn't show that they're right.", "quantities": [{"quantity": "the threshold at 0 K of dissociative attachment, with the electron on what is lost, in eV", "methods_and_checks": ["A threshold is the least energy that an electron has to bring for the parts at rest, with no barrier or resonance calculated, and a negative one means that the step gives out energy. Single points in PySCF, in a triple-zeta basis with diffuse functions (quadruple zeta for CCSD(T)), on ωB97X-D3(BJ) structures, with a shared spin–orbit shift and, unless the value is vertical, zero-point energy. A member may never have been made. Each ion has the lowest form that any start reached. Other isomers weren't searched for, and may lie lower. Thresholds of attachment aren't checked against measurements."], "members": [{"member": "e⁻ + RuCp(allyl)(CO) → Ru(allyl)(CO) + Cp⁻ (X = allyl, allyl)", "ωB97M-V": 2.5, "PBE0-D3(BJ)": 2.47, "r²SCAN-D4": 2.47, "B2GP-PLYP-D3(BJ)": 2.85}, {"member": "e⁻ + RuCpH(CO) → RuH(CO) + Cp⁻ (X = H)", "ωB97M-V": 1.97, "PBE0-D3(BJ)": 1.92, "r²SCAN-D4": 1.96, "B2GP-PLYP-D3(BJ)": 2.2, "CCSD(T)": 2.2}, {"member": "e⁻ + RuCpMe(CO) → RuMe(CO) + Cp⁻ (X = Me)", "ωB97M-V": 1.99, "PBE0-D3(BJ)": 1.91, "r²SCAN-D4": 1.94, "B2GP-PLYP-D3(BJ)": 2.18}, {"member": "e⁻ + RuCpEt(CO) → RuEt(CO) + Cp⁻ (X = Et)", "note": "RuCpEt(CO) has 1 further Ru–C contact at a bonding distance (2.25 Å) and 1 further Ru–H contact at a bonding distance (1.74 Å). RuEt(CO) has 1 further Ru–H contact at a bonding distance (1.97 Å).", "ωB97M-V": 2.32, "PBE0-D3(BJ)": 2.28, "r²SCAN-D4": 2.29, "B2GP-PLYP-D3(BJ)": 2.58}, {"member": "e⁻ + RuCp(SiH3)(CO) → Ru(SiH3)(CO) + Cp⁻ (X = SiH3, silyl)", "note": "RuCp(SiH3)(CO) has 1 further Ru–H contact at a bonding distance (1.66 Å).", "ωB97M-V": 2.52, "PBE0-D3(BJ)": 2.43, "r²SCAN-D4": 2.43, "B2GP-PLYP-D3(BJ)": 2.84}, {"member": "e⁻ + RuCpCl(CO) → RuCl(CO) + Cp⁻ (X = Cl)", "note": "The doublet of RuCl(CO) lies too close to its quartet to be sure of its spin.", "ωB97M-V": 2.26, "PBE0-D3(BJ)": 2.18, "r²SCAN-D4": 2.33, "B2GP-PLYP-D3(BJ)": 2.61}], "agreement": {"margin": 0.05, "all methods": {"on_each_member's_sign": {"agree": 6, "disagree": 0}, "on_each_pair's_order": {"agree": 12, "disagree": 0, "too_close_to_tell": 3}}, "PBE0-D3(BJ) against ωB97M-V": {"on_each_member's_sign": {"agree": 6, "disagree": 0}, "on_each_pair's_order": {"agree": 13, "disagree": 0, "too_close_to_tell": 2}, "mean_difference": -0.0617, "mean_absolute_difference_as_percent_of_the_mean_size": 2.7, "mean_absolute_difference_in_changes_between_members_as_percent_of_their_mean_size": 10.4}, "r²SCAN-D4 against ωB97M-V": {"on_each_member's_sign": {"agree": 6, "disagree": 0}, "on_each_pair's_order": {"agree": 12, "disagree": 0, "too_close_to_tell": 3}, "mean_difference": -0.0233, "mean_absolute_difference_as_percent_of_the_mean_size": 2.1, "mean_absolute_difference_in_changes_between_members_as_percent_of_their_mean_size": 21.2}, "B2GP-PLYP-D3(BJ) against ωB97M-V": {"on_each_member's_sign": {"agree": 6, "disagree": 0}, "on_each_pair's_order": {"agree": 12, "disagree": 0, "too_close_to_tell": 3}, "mean_difference": 0.283, "mean_absolute_difference_as_percent_of_the_mean_size": 12.5, "mean_absolute_difference_in_changes_between_members_as_percent_of_their_mean_size": 28.1}}}, {"quantity": "the threshold at 0 K of dissociative ionisation, in eV", "methods_and_checks": ["A threshold is the least energy that an electron has to bring for the parts at rest, with no barrier or resonance calculated, and a negative one means that the step gives out energy. Single points in PySCF, in a triple-zeta basis with diffuse functions (quadruple zeta for CCSD(T)), on ωB97X-D3(BJ) structures, with a shared spin–orbit shift and, unless the value is vertical, zero-point energy. A member may never have been made. Each ion has the lowest form that any start reached. Other isomers weren't searched for, and may lie lower. The check that follows covers only the members that are marked as within it. On 16 measured thresholds of dissociative ionisation (of halomethanes, three hydrides and three carbonyls), ωB97M-V is off by a mean of 0.25 eV (2.1%), which passes the limit of 3% that was set beforehand, as do its trends."], "members": [{"member": "e⁻ + RuCp(allyl)(CO) → Ru(allyl)(CO)⁺ + Cp + 2 e⁻ (X = allyl, allyl)", "ωB97M-V": 11.25, "PBE0-D3(BJ)": 11.21, "r²SCAN-D4": 11.17, "B2GP-PLYP-D3(BJ)": 11.65}, {"member": "e⁻ + RuCpH(CO) → RuH(CO)⁺ + Cp + 2 e⁻ (X = H)", "note": "ωB97M-V is 0.44 eV from CCSD(T) for this value, so the main value is unsure. CCSD(T) is unsure, since its triples move it by 0.76 eV for this value.", "ωB97M-V": 11.63, "PBE0-D3(BJ)": 11.67, "r²SCAN-D4": 11.8, "B2GP-PLYP-D3(BJ)": 12.19, "CCSD(T)": 12.07}, {"member": "e⁻ + RuCpMe(CO) → RuMe(CO)⁺ + Cp + 2 e⁻ (X = Me)", "ωB97M-V": 11.17, "PBE0-D3(BJ)": 11.12, "r²SCAN-D4": 11.18, "B2GP-PLYP-D3(BJ)": 11.66}, {"member": "e⁻ + RuCpEt(CO) → RuEt(CO)⁺ (rearranged) + Cp + 2 e⁻ (X = Et)", "note": "RuCpEt(CO) has 1 further Ru–C contact at a bonding distance (2.25 Å) and 1 further Ru–H contact at a bonding distance (1.74 Å). RuEt(CO)⁺ has 1 stretched or broken C–H bond (2.14 Å). So this value isn't comparable with an intact ion's. The triplet of RuEt(CO)⁺ lies too close to its singlet to be sure of its spin.", "ωB97M-V": 11.04, "PBE0-D3(BJ)": 11.04, "r²SCAN-D4": 10.92, "B2GP-PLYP-D3(BJ)": 11.4}, {"member": "e⁻ + RuCp(SiH3)(CO) → Ru(SiH3)(CO)⁺ (rearranged) + Cp + 2 e⁻ (X = SiH3, silyl)", "note": "RuCp(SiH3)(CO) has 1 further Ru–H contact at a bonding distance (1.66 Å). Ru(SiH3)(CO)⁺ has 1 stretched or broken Si–H bond (2.28 Å) and 1 new Ru–H contact at a bonding distance (1.56 Å). So this value isn't comparable with an intact ion's.", "ωB97M-V": 11.33, "PBE0-D3(BJ)": 11.33, "r²SCAN-D4": 11.26, "B2GP-PLYP-D3(BJ)": 11.67}, {"member": "e⁻ + RuCpCl(CO) → RuCl(CO)⁺ + Cp + 2 e⁻ (X = Cl)", "ωB97M-V": 12.48, "PBE0-D3(BJ)": 12.47, "r²SCAN-D4": 12.53, "B2GP-PLYP-D3(BJ)": 13.06}], "agreement": {"margin": 0.05, "all methods": {"on_each_member's_sign": {"agree": 6, "disagree": 0}, "on_each_pair's_order": {"agree": 12, "disagree": 0, "too_close_to_tell": 3}}, "PBE0-D3(BJ) against ωB97M-V": {"on_each_member's_sign": {"agree": 6, "disagree": 0}, "on_each_pair's_order": {"agree": 15, "disagree": 0}, "mean_difference": -0.01, "mean_absolute_difference_as_percent_of_the_mean_size": 0.2, "mean_absolute_difference_in_changes_between_members_as_percent_of_their_mean_size": 6.7}, "r²SCAN-D4 against ωB97M-V": {"on_each_member's_sign": {"agree": 6, "disagree": 0}, "on_each_pair's_order": {"agree": 14, "disagree": 0, "too_close_to_tell": 1}, "mean_difference": -0.00667, "mean_absolute_difference_as_percent_of_the_mean_size": 0.7, "mean_absolute_difference_in_changes_between_members_as_percent_of_their_mean_size": 22.2}, "B2GP-PLYP-D3(BJ) against ωB97M-V": {"on_each_member's_sign": {"agree": 6, "disagree": 0}, "on_each_pair's_order": {"agree": 12, "disagree": 0, "too_close_to_tell": 3}, "mean_difference": 0.455, "mean_absolute_difference_as_percent_of_the_mean_size": 4.0, "mean_absolute_difference_in_changes_between_members_as_percent_of_their_mean_size": 21.8}}}, {"quantity": "the threshold at 0 K of dissociative attachment, with the electron on what remains, in eV", "methods_and_checks": ["A threshold is the least energy that an electron has to bring for the parts at rest, with no barrier or resonance calculated, and a negative one means that the step gives out energy. Single points in PySCF, in a triple-zeta basis with diffuse functions (quadruple zeta for CCSD(T)), on ωB97X-D3(BJ) structures, with a shared spin–orbit shift and, unless the value is vertical, zero-point energy. A member may never have been made. Each ion has the lowest form that any start reached. Other isomers weren't searched for, and may lie lower. Thresholds of attachment aren't checked against measurements."], "members": [{"member": "e⁻ + RuCp(allyl)(CO) → Ru(allyl)(CO)⁻ + Cp (X = allyl, allyl)", "note": "The triplet of Ru(allyl)(CO)⁻ lies too close to its singlet to be sure of its spin.", "ωB97M-V": 3.46, "PBE0-D3(BJ)": 3.26, "r²SCAN-D4": 3.08, "B2GP-PLYP-D3(BJ)": 3.26}, {"member": "e⁻ + RuCpH(CO) → RuH(CO)⁻ + Cp (X = H)", "note": "The methods disagree on the spin of RuH(CO)⁻: the singlet is lower in r²SCAN-D4, by up to 0.35 eV. The relaxed RuH(CO)⁻ is taken as the triplet in every method. In the reference determinant of B2GP-PLYP-D3(BJ), RuH(CO)⁻ is a mixture of spins (⟨S²⟩ is 2.17, against 2.00 for a pure triplet), which makes B2GP-PLYP-D3(BJ) less sure.", "ωB97M-V": 2.74, "PBE0-D3(BJ)": 2.78, "r²SCAN-D4": 2.96, "B2GP-PLYP-D3(BJ)": 2.99, "CCSD(T)": 2.9}, {"member": "e⁻ + RuCpMe(CO) → RuMe(CO)⁻ + Cp (X = Me)", "note": "The methods disagree on the spin of RuMe(CO)⁻: the singlet is lower in B2GP-PLYP-D3(BJ), by up to 0.23 eV. The relaxed RuMe(CO)⁻ is taken as the triplet in every method.", "ωB97M-V": 2.65, "PBE0-D3(BJ)": 2.48, "r²SCAN-D4": 2.47, "B2GP-PLYP-D3(BJ)": 2.8}, {"member": "e⁻ + RuCpEt(CO) → RuEt(CO)⁻ + Cp (X = Et)", "note": "RuCpEt(CO) has 1 further Ru–C contact at a bonding distance (2.25 Å) and 1 further Ru–H contact at a bonding distance (1.74 Å). The triplet of RuEt(CO)⁻ lies too close to its singlet to be sure of its spin.", "ωB97M-V": 3.41, "PBE0-D3(BJ)": 3.25, "r²SCAN-D4": 3.04, "B2GP-PLYP-D3(BJ)": 3.13}, {"member": "e⁻ + RuCp(SiH3)(CO) → Ru(SiH3)(CO)⁻ + Cp (X = SiH3, silyl)", "note": "RuCp(SiH3)(CO) has 1 further Ru–H contact at a bonding distance (1.66 Å). The methods disagree on the spin of Ru(SiH3)(CO)⁻: the triplet is lower in ωB97M-V, by up to 0.03 eV. The relaxed Ru(SiH3)(CO)⁻ is taken as the singlet in every method.", "ωB97M-V": 3.11, "PBE0-D3(BJ)": 2.87, "r²SCAN-D4": 2.69, "B2GP-PLYP-D3(BJ)": 2.91}, {"member": "e⁻ + RuCpCl(CO) → RuCl(CO)⁻ + Cp (X = Cl)", "ωB97M-V": 1.61, "PBE0-D3(BJ)": 1.47, "r²SCAN-D4": 1.44, "B2GP-PLYP-D3(BJ)": 1.75}], "agreement": {"margin": 0.05, "all methods": {"on_each_member's_sign": {"agree": 6, "disagree": 0}, "on_each_pair's_order": {"agree": 13, "disagree": 1, "too_close_to_tell": 1}}, "PBE0-D3(BJ) against ωB97M-V": {"on_each_member's_sign": {"agree": 6, "disagree": 0}, "on_each_pair's_order": {"agree": 14, "disagree": 0, "too_close_to_tell": 1}, "mean_difference": -0.145, "mean_absolute_difference_as_percent_of_the_mean_size": 5.6, "mean_absolute_difference_in_changes_between_members_as_percent_of_their_mean_size": 13.4}, "r²SCAN-D4 against ωB97M-V": {"on_each_member's_sign": {"agree": 6, "disagree": 0}, "on_each_pair's_order": {"agree": 13, "disagree": 1, "too_close_to_tell": 1}, "mean_difference": -0.217, "mean_absolute_difference_as_percent_of_the_mean_size": 10.2, "mean_absolute_difference_in_changes_between_members_as_percent_of_their_mean_size": 33.8}, "B2GP-PLYP-D3(BJ) against ωB97M-V": {"on_each_member's_sign": {"agree": 6, "disagree": 0}, "on_each_pair's_order": {"agree": 13, "disagree": 1, "too_close_to_tell": 1}, "mean_difference": -0.0233, "mean_absolute_difference_as_percent_of_the_mean_size": 7.2, "mean_absolute_difference_in_changes_between_members_as_percent_of_their_mean_size": 33.9}}}]}